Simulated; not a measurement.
{"step": "Ta(CH3C(CH2)CH3)F4* → TaF4* + CH3C(CH2)CH3*", "face": "Al₃Ta(110)", "about": "Part of a network of reactions for the thermal atomic layer deposition of Al3Ta on itself. The slab was cut from the crystal at rev-vdW-DF2's lattice (a = 3.846, c = 8.550 Å), and is 8.1 Å thick, with its lowest 57% of atoms held and Al outermost. In rev-vdW-DF2 it had the lowest surface energy of 23 endings of 9 low-index faces that aren't polar, each in its smallest cell, at chemical potentials midway between those of the film's equilibria with its two neighbouring solids. In rev-vdW-DF2's tests of this slab with Cl, CO and an adatom, a finer k-mesh than the energies' moved an energy of adsorption by up to 0.01 eV (0.7%), a wider cell (where the site was the same) by 0.01 eV (0.6%), and more held layers by 0.04 eV (2.3%), where the percentages are of those energies' mean size.", "method": "Plane-wave PAW DFT in our DFT code. rev-vdW-DF2 made the structures and vibrations, from starts that learned potentials proposed, and r²SCAN+rVV10, optB88-vdW and RPBE are single points on those structures. optB88-vdW is close kin to rev-vdW-DF2, so their agreement shows little, and RPBE has no dispersion, so it binds large fragments too weakly. A star marks what is adsorbed. Each fragment is alone in its cell on a clean face, where a film that grows is crowded and rough. Energies are electronic, with no zero-point energy unless they say so. The slab is Al66Ta18, with its lowest 48 atoms held, in a cell of 1.40 nm² by 27.5 Å, with a dipole correction. Its k-mesh is 2×2 shifted for structures and 3×3 for energies, which are extrapolated from a Gaussian smearing of 0.2 eV. Each energy had a search for lower electronic states. rev-vdW-DF2's also tested for a magnet, and the other methods have spin only where it found one. Wavenumbers are with the slab held still, so by the reduced mass the stretch of a bond to one of its atoms is too low, by up to about half where that atom is much the lighter. Reactants and products are each at their lowest found, and apart, from runs that aren't among those timed here. Atoms count as bonded within 1.22 times the sum of their covalent radii plus 0.1 Å, and hollows of different stacking aren't told apart.", "search": "The learned potential PET-MAD began 64 scans, and refined the lowest, which it also tried at 24 other places. Another learned potential climbed from 32 copies of the lowest tops. DFT tried 4 of the lowest paths, and a lower one may exist. Moves between sites and conformers are taken to be faster than the step. One calculator jumped between all these structures, which is the likely cause of any warning on its trajectory's energy.", "known_errors": ["Against 15 barriers of small molecules on Ru, Rh, Ir and NiAl, derived from measurements (three are those of functionals that match molecular beams, one of them RPBE), the mean absolute error was 0.41 eV (46% of the mean size) in rev-vdW-DF2, 0.50 (55%) in r²SCAN+rVV10, 0.35 (39%) in optB88-vdW and 0.16 (18%) in RPBE. On average rev-vdW-DF2 put the 7 from the gas 0.56 eV (77%) too low, the 5 splittings on the surface 0.29 eV (31%) too low and the 3 recombinations 0.28 eV (22%) too high. In rev-vdW-DF2, 29 differences between them of over 0.2 eV (0.87 on average) were 58% off, and 86% had the right sign. So rev-vdW-DF2 missed our pass mark (0.2 eV and 25%, with differences under 50% off and 85% right in sign). RPBE met it. Trends between faces are barely tested. No measured case had a halogen, a precursor or a large ligand, or was on Mo or a silicide.", "In all 26 whole reactions that were checked against tabulated enthalpies (of metal halides, carbonyls and RuO₄), all four methods put the way from the gaseous precursor to the film too far uphill, by a mean 1.6 to 1.9 eV a molecule (47% to 57% of the mean size). Their spread doesn't show this error, and how it's shared among the steps is unknown.", "A random 162 steps were searched again on PET-MAD alone, about three times as hard and from another seed. In rev-vdW-DF2 its top was over 0.1 eV lower (about 14% of a typical barrier) in 24, and that much higher in 11. Only 10 of the lower ones were converged saddles that lead to the products, and those were at most 0.5 eV lower.", "As a test of the program alone, VASP made r²SCAN+rVV10 single points on the same structures for 1099 steps of smaller fragments without spin. Its barriers differed from our DFT code's by a mean 0.004 eV (0.6% of their mean size), and by at most 0.03."], "outcome": "The top is a saddle that was converged on DFT's forces, with a negative curvature along its mode. DFT relaxations from its two sides gave the structures before and after it. Those could stop at 0.05 eV/Å, so either may be a shelf and no true minimum.", "top_above_the_reactants_eV": {"r²SCAN+rVV10": 1.02, "RPBE": 0.87}, "reaction_energy_eV": {"rev-vdW-DF2": 0.07, "r²SCAN+rVV10": 0.26, "optB88-vdW": 0.08, "RPBE": -0.07, "range": "0.33 eV, 275% of their mean size (0.19 eV without RPBE)", "signs": "differ, but only by RPBE's"}, "rates": {"about": "By transition-state theory, at kT/h over the highest in free energy of the top and the two sides, with no tunnelling, diffusion or count of equivalent paths. Where two fragments meet, a constant is per site, and is to be multiplied by both coverages. The adsorbate's atoms vibrate harmonically on a rigid slab, with imaginary modes and those under 50 cm⁻¹ raised to that, which understates the entropy of what is loosely bound.", "°C": [200, 300, 400], "forward": {"rev-vdW-DF2_zero_point_change_to_the_top_eV": -0.03, "rev-vdW-DF2_prefactor_over_the_top_at_300_°C_per_s": "8.8e+12", "log10_rate_constant_per_s": {"rev-vdW-DF2": [4.5, 6.0, 7.1], "r²SCAN+rVV10": [2.4, 4.3, 5.6], "optB88-vdW": [4.5, 6.0, 7.1], "RPBE": [3.9, 5.5, 6.7], "range": [2.1, 1.7, 1.5], "range_without_RPBE": [2.1, 1.7, 1.5]}}, "backward": {"rev-vdW-DF2_zero_point_change_to_the_top_eV": 0.0, "rev-vdW-DF2_prefactor_over_the_top_at_300_°C_per_s": "8.1e+10", "log10_rate_constant_per_s": {"rev-vdW-DF2": [3.1, 4.4, 5.3], "r²SCAN+rVV10": [2.9, 4.3, 5.2], "optB88-vdW": [3.1, 4.4, 5.4], "RPBE": [1.0, 2.7, 3.8], "range": [2.1, 1.7, 1.6], "range_without_RPBE": [0.2, 0.1, 0.2]}}}, "in_rev-vdW-DF2": {"apart": {"Ta(CH3C(CH2)CH3)F4*": "Ta to 4 Al and 1 Ta; C to 1 Al; F to 1 Al (×3)", "TaF4*": "Ta to 4 Al and 1 Ta; F to 1 Al (×4)", "CH3C(CH2)CH3*": "no bond to the slab"}, "along_the_path": {"before": {"eV_against_the_top_on_the_structures_mesh": -0.46, "parting_Ta1–C2_Å": 2.34, "bonded": "Ta to 4 Al and 1 Ta; C to 1 Al (×2); F to 1 Al (×3)"}, "top": {"eV_against_the_top_on_the_structures_mesh": 0.0, "parting_Ta1–C2_Å": 3.32, "bonded": "Ta to 4 Al and 1 Ta; C to 1 Al (×2); F to 1 Al (×3)"}, "after": {"eV_against_the_top_on_the_structures_mesh": -0.1, "parting_Ta1–C2_Å": 3.85, "bonded": "Ta to 4 Al and 1 Ta; C to 1 Al (×2); F to 1 Al (×3)"}}, "at_the_top": {"bonds_to_the_slab_Å": {"Ta1–Ta(s)": [2.78], "Ta1–Al(s)": [2.98, 2.98, 3.02, 3.04], "C2–Al(s)": [2.06], "C5–Al(s)": [2.06], "F15–Al(s)": [2.04], "F16–Al(s)": [2.0], "F17–Al(s)": [1.83]}, "own_bonds_Å": {"C2–C5": 1.54, "C5–C6": 1.53, "C5–C10": 1.53, "Ta1–F14": 1.91, "Ta1–F15": 1.99, "Ta1–F16": 2.02, "Ta1–F17": 2.12}, "bader_charge_e": -2.54, "bader_charges_e": {"Ta1": 1.77, "C2": -0.64, "C5": -0.52, "C6": 0.02, "C10": 0.02, "F14": -0.65, "F15": -0.79, "F16": -0.81, "F17": -0.85}, "work_function_eV": {"clean": 4.01, "with_it": 4.49}, "d_band_centre_of_the_bonded_atoms_when_clean_eV": 0.47, "largest_move_of_a_slab_atom_Å": 0.21, "wavenumbers_cm-1": "44i 58 72 82 87 114 121 133 157 177 185 208 223 227 244 266 302 354 364 394 423 431 453 469 519 590 656 774 910 928 971 989 1024 1086 1150 1180 1335 1355 1377 1413 1422 1429 1437 2876 2893 2895 2935 2948 2959 2970 3033", "structure_Å": "Ta1 0.00 0.00 1.59; C2 2.03 2.57 2.13; H3 1.90 3.66 2.04; H4 1.49 2.24 3.02; C5 3.53 2.22 2.15; C6 3.80 0.85 2.76; H7 3.30 0.03 2.21; H8 4.88 0.62 2.77; H9 3.43 0.80 3.80; C10 4.30 3.30 2.92; H11 3.94 3.36 3.97; H12 5.38 3.07 2.96; H13 4.18 4.30 2.47; F14 0.89 0.24 3.26; F15 -1.43 -1.35 1.90; F16 -1.30 1.50 1.95; F17 1.18 -1.75 1.82; Ta(s) 0.09 0.04 -1.19; Al(s) -1.35 2.19 0.08; Al(s) 1.48 -2.13 0.05; Al(s) 1.45 2.26 0.17; Al(s) -1.39 -2.11 0.01; Al(s) 4.19 2.22 0.20"}}, "run_times": ["a search for a fragment's poses with the learned potential PET-MAD (101 atoms): 1,124 s on 16 vCPUs (Intel Xeon).", "a search for a step's saddles with the learned potential PET-MAD (101 atoms): 2,913 s on 16 vCPUs (AMD EPYC).", "rev-vdW-DF2 search for a saddle and its ends in our DFT code, with the learned potential PET-MAD choosing the steps, 2 runs (101 atoms): 347 to 2,261 s each on 16 vCPUs (AMD EPYC).", "rev-vdW-DF2 relaxation of a slab in our DFT code (84 atoms): 35 s on 16 vCPUs (AMD EPYC).", "rev-vdW-DF2 single point on a slab in our DFT code, with a search for lower electronic states, 3 runs (84 to 101 atoms): 17 to 310 s each on 16 vCPUs (AMD EPYC).", "r²SCAN+rVV10 single point on a slab in our DFT code, with a search for lower electronic states, 2 runs (84 to 101 atoms): 101 to 398 s each on 16 vCPUs (AMD EPYC, Intel Xeon).", "optB88-vdW single point on a slab in our DFT code, with a search for lower electronic states, 2 runs (84 to 101 atoms): 38 to 61 s each on 16 vCPUs (AMD EPYC).", "RPBE single point on a slab in our DFT code, with a search for lower electronic states, 2 runs (84 to 101 atoms): 43 to 136 s each on 16 vCPUs (AMD EPYC, Intel Xeon).", "searches for saddles and their ends with a learned potential, and not DFT (101 atoms): 53 s on one shared H100.", "rev-vdW-DF2 force constants of an adsorbate by finite differences in our DFT code, 3 runs (101 atoms): 594 to 774 s each on 16 vCPUs (AMD EPYC, Intel Xeon)."]}